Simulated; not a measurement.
{"series": "cyclo[CCHCHCHCH]* + O* → cyclo[CCCHCHCH]* + OH*, on the clean faces of conductors", "what_changes": "the face", "about": "These values are gathered from the members' own records, and the series may have further members that aren't given here. A pair of members is compared in the methods that have both. The methods disagree on it if two put it in opposite orders, each by more than any stated margin, and it's otherwise too close to tell if one is within that margin. Signs are counted likewise. A percentage is null where the mean size is within the margin. Agreement between methods doesn't show that they're right.", "quantities": [{"quantity": "the reaction's energy, in eV", "methods_and_checks": ["Plane-wave PAW DFT. rev-vdW-DF2 made the structures and vibrations, from starts that learned potentials proposed, and r²SCAN+rVV10, optB88-vdW and RPBE are single points on those structures. optB88-vdW is close kin to rev-vdW-DF2, so their agreement shows little, and RPBE has no dispersion, so it binds large fragments too weakly. A star marks what is adsorbed. Each fragment is alone in its cell on a clean face, where a film that grows is crowded and rough. Energies are electronic, with no zero-point energy unless they say so. Against 9 binding energies of H, O and small molecules on Ru, Rh and Ir, derived from measurements, the mean absolute error was 0.33 eV (29% of the mean size) in rev-vdW-DF2, 0.49 (43%) in r²SCAN+rVV10, 0.33 (29%) in optB88-vdW and 0.29 (25%) in RPBE. In rev-vdW-DF2, all of them were too strong. RPBE's error is mostly that of NH₃ and two alkanes, which it binds too weakly or not at all. In rev-vdW-DF2, 7 differences between them of over 0.2 eV (0.61 on average) were 25% off, and 100% had the right sign. So rev-vdW-DF2 missed our pass mark (0.2 eV and 25%, with differences under 50% off and 85% right in sign). Trends between faces are barely tested. No measured case had a halogen, a precursor or a large ligand, or was on Mo or a compound."], "members": [{"member": "Ir(100)", "rev-vdW-DF2": -0.11, "r²SCAN+rVV10": -0.19, "optB88-vdW": -0.07, "RPBE": -0.15}, {"member": "Mo(110)", "rev-vdW-DF2": 0.57, "r²SCAN+rVV10": 0.56, "optB88-vdW": 0.61, "RPBE": 0.6}, {"member": "Mo(111)", "rev-vdW-DF2": -0.12, "r²SCAN+rVV10": -0.2, "optB88-vdW": -0.01, "RPBE": -0.13}, {"member": "Rh(100)", "rev-vdW-DF2": 0.07, "r²SCAN+rVV10": 0.06, "optB88-vdW": 0.08, "RPBE": -0.07}, {"member": "Rh(211)", "rev-vdW-DF2": 0.12, "r²SCAN+rVV10": 0.14, "optB88-vdW": 0.14, "RPBE": 0.17}, {"member": "Ru(10-11)", "rev-vdW-DF2": 0.49, "r²SCAN+rVV10": 0.46, "optB88-vdW": 0.48, "RPBE": 0.52}], "agreement": {"margin": 0.05, "all methods but RPBE": {"on_each_member's_sign": {"agree": 5, "disagree": 0, "too_close_to_tell": 1}, "on_each_pair's_order": {"agree": 13, "disagree": 0, "too_close_to_tell": 2}}, "all methods": {"on_each_member's_sign": {"agree": 4, "disagree": 1, "too_close_to_tell": 1}, "on_each_pair's_order": {"agree": 13, "disagree": 0, "too_close_to_tell": 2}}, "r²SCAN+rVV10 against rev-vdW-DF2": {"on_each_member's_sign": {"agree": 6, "disagree": 0}, "on_each_pair's_order": {"agree": 13, "disagree": 0, "too_close_to_tell": 2}, "mean_difference": -0.0317, "mean_absolute_difference_as_percent_of_the_mean_size": 15.5, "mean_absolute_difference_in_changes_between_members_as_percent_of_their_mean_size": 13.8}, "optB88-vdW against rev-vdW-DF2": {"on_each_member's_sign": {"agree": 5, "disagree": 0, "too_close_to_tell": 1}, "on_each_pair's_order": {"agree": 13, "disagree": 0, "too_close_to_tell": 2}, "mean_difference": 0.035, "mean_absolute_difference_as_percent_of_the_mean_size": 15.5, "mean_absolute_difference_in_changes_between_members_as_percent_of_their_mean_size": 13.4}, "RPBE against rev-vdW-DF2": {"on_each_member's_sign": {"agree": 5, "disagree": 1}, "on_each_pair's_order": {"agree": 13, "disagree": 0, "too_close_to_tell": 2}, "mean_difference": -0.0133, "mean_absolute_difference_as_percent_of_the_mean_size": 20.3, "mean_absolute_difference_in_changes_between_members_as_percent_of_their_mean_size": 22.6}}}, {"quantity": "the barrier, as the rise from the reactants to the highest of them, the top and the products, in eV", "methods_and_checks": ["Plane-wave PAW DFT. rev-vdW-DF2 made the structures and vibrations, from starts that learned potentials proposed, and r²SCAN+rVV10, optB88-vdW and RPBE are single points on those structures. optB88-vdW is close kin to rev-vdW-DF2, so their agreement shows little, and RPBE has no dispersion, so it binds large fragments too weakly. A star marks what is adsorbed. Each fragment is alone in its cell on a clean face, where a film that grows is crowded and rough. Energies are electronic, with no zero-point energy unless they say so. Against 15 barriers of small molecules on Ru, Rh, Ir and NiAl, derived from measurements (three are those of functionals that match molecular beams, one of them RPBE), the mean absolute error was 0.41 eV (46% of the mean size) in rev-vdW-DF2, 0.50 (55%) in r²SCAN+rVV10, 0.35 (39%) in optB88-vdW and 0.16 (18%) in RPBE. On average rev-vdW-DF2 put the 7 from the gas 0.56 eV (77%) too low, the 5 splittings on the surface 0.29 eV (31%) too low and the 3 recombinations 0.28 eV (22%) too high. In rev-vdW-DF2, 29 differences between them of over 0.2 eV (0.87 on average) were 58% off, and 86% had the right sign. So rev-vdW-DF2 missed our pass mark (0.2 eV and 25%, with differences under 50% off and 85% right in sign). RPBE met it. Trends between faces are barely tested. No measured case had a halogen, a precursor or a large ligand, or was on Mo or a silicide."], "members": [{"member": "Ir(100)", "rev-vdW-DF2": 1.04, "r²SCAN+rVV10": 1.05, "optB88-vdW": 1.1, "RPBE": 1.12}, {"member": "Mo(110)", "rev-vdW-DF2": 1.18, "r²SCAN+rVV10": 1.21, "optB88-vdW": 1.26, "RPBE": 1.22}, {"member": "Mo(111)", "rev-vdW-DF2": 1.03, "r²SCAN+rVV10": 1.04, "optB88-vdW": 1.12, "RPBE": 1.01}, {"member": "Rh(100)", "rev-vdW-DF2": 1.12, "r²SCAN+rVV10": 1.19, "optB88-vdW": 1.21, "RPBE": 1.17}, {"member": "Rh(211)", "rev-vdW-DF2": 1.5, "r²SCAN+rVV10": 1.51, "optB88-vdW": 1.57, "RPBE": 1.71}, {"member": "Ru(10-11)", "rev-vdW-DF2": 1.53, "r²SCAN+rVV10": 1.62, "optB88-vdW": 1.55, "RPBE": 1.6}], "agreement": {"margin": 0.05, "all methods but RPBE": {"on_each_member's_sign": {"agree": 6, "disagree": 0}, "on_each_pair's_order": {"agree": 12, "disagree": 0, "too_close_to_tell": 3}}, "all methods": {"on_each_member's_sign": {"agree": 6, "disagree": 0}, "on_each_pair's_order": {"agree": 11, "disagree": 1, "too_close_to_tell": 3}}, "r²SCAN+rVV10 against rev-vdW-DF2": {"on_each_member's_sign": {"agree": 6, "disagree": 0}, "on_each_pair's_order": {"agree": 12, "disagree": 0, "too_close_to_tell": 3}, "mean_difference": 0.0367, "mean_absolute_difference_as_percent_of_the_mean_size": 3.0, "mean_absolute_difference_in_changes_between_members_as_percent_of_their_mean_size": 15.2}, "optB88-vdW against rev-vdW-DF2": {"on_each_member's_sign": {"agree": 6, "disagree": 0}, "on_each_pair's_order": {"agree": 12, "disagree": 0, "too_close_to_tell": 3}, "mean_difference": 0.0683, "mean_absolute_difference_as_percent_of_the_mean_size": 5.5, "mean_absolute_difference_in_changes_between_members_as_percent_of_their_mean_size": 11.4}, "RPBE against rev-vdW-DF2": {"on_each_member's_sign": {"agree": 6, "disagree": 0}, "on_each_pair's_order": {"agree": 11, "disagree": 0, "too_close_to_tell": 4}, "mean_difference": 0.0717, "mean_absolute_difference_as_percent_of_the_mean_size": 6.4, "mean_absolute_difference_in_changes_between_members_as_percent_of_their_mean_size": 32.7}}}]}